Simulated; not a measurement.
{"formula": "CsLiSO4", "space_group": "Pnma", "property": "doping limits", "method": {"name": "r²SCAN supercells of the charged native defects, at one k-point, corrected for their size, and set against HSE06's band edges", "program": "VASP 6.6.1, with our DFT code for the band edges and the permittivity, and pydefect 0.10.1 for the correction", "known_error": "Where two crystals' limits differed by 0.75 eV or more, the one with the lower value had reached the higher measured carrier density in 26 of 26 p-type pairs, mostly against three oxides, and 36 of 47 n-type ones, and in wide gaps the limits can be too hopeful by 0.7 eV or more."}, "notes": ["A limit is the Fermi level at which the first of these native defects costs nothing, and says nothing of whether a dopant dissolves or is shallow.", "The remaining notes are on the crystal's structure and ground state.", "The gap in r²SCAN is typically 20 to 30% too narrow, by our tests."], "caution": "Some of these results are doubtful; see the notes after them.", "structure": {"cell": {"a": 8.659, "b": 5.456, "c": 9.567}, "sites": [["Cs", "4c", 0.0034, 0.25, 0.2184], ["Li", "4c", 0.3204, 0.25, 0.9171], ["S", "4c", 0.2091, 0.25, 0.5798], ["O", "4c", 0.0391, 0.25, 0.5783], ["O", "4c", 0.2653, 0.25, 0.7255], ["O", "8d", 0.2316, 0.5291, 0.0071]], "relaxed_in": "r²SCAN", "starting_structure": "a measured one from the Crystallography Open Database"}, "values": {"host_band_gap_eV": 7.13, "p_type_limit_above_valence_band_eV": null, "n_type_limit_below_conduction_band_eV": 1.95, "growth_for_these_limits": "the best for each doping", "are_only_lower_bounds": true}, "ground_state": {"method": "r²SCAN", "program": "our DFT code", "energy_above_hull_meV_per_atom": 0, "magnetic_order": "none"}, "notes_on_the_results": {"notes": ["The perfect crystal gains by a distortion that a defect or a carrier set off in another calculation, so it is probably unstable at 0 K, and these numbers are for the undistorted form.", "The limits are from vacancies of Cs, Li, S and O; the vacancy of a whole SO₄ ion; interstitial Cs, Li, S and O; the antisites O on Cs, O on Li, O on S, Cs on O, Li on O, S on O, S on Li and Li on S. Net charges are in brackets, with any spin. With its electrons paired, each is taken at its usual charges, or, if it has none, at growing charges of both signs, up to one that is too great for it, and beyond 4 only as far as its ions' full charges lead. Unpaired electrons are tried where one of those states has a level for them. A listed state needn't be the defect's stable one anywhere in the gap, and at a high charge may include carriers that the host traps beside it. No molecular ion was calculated as an interstitial. The supercell has 56 atoms, and its images lie 10.2 Å apart. There, at one mean-value k-point, away from Γ, VASP relaxed 117 defect structures with PBEsol, and then, with r²SCAN, each defect's best at each charge that it held. A relaxation stops, often at its first step in the second functional, once it is predicted to gain under 4 meV more in the first or 8 meV in the second, and that gain is counted. One that runs out of steps may have up to 50 meV left. The size correction (after Kumagai and Oba) uses a static permittivity taken as 6.2 to 8.7 by axis. In our DFT code's perturbation theory with r²SCAN a polar vibration is imaginary, at 39i cm⁻¹, so the crystal has no static permittivity of its own, and that vibration is taken as real and very soft.", "Aligned by the mean electrostatic potential, HSE06's valence-band top lies 0.84 eV below r²SCAN's, and its conduction-band bottom 0.18 eV above r²SCAN's, whose gap is 6.11 eV with the supercell's settings. The chemical potentials are bounded by the crystal's competing phases, calculated in our DFT code with r²SCAN at 0 K, and by O₂ at 1000 K and 1 bar, with free energies from CODATA and the NIST-JANAF tables. Any lower form of its own formula is ignored.", "p-type limit: not settled, since the whole cell rearranged around the O vacancy (2+) and Li on O (3+), which might pin first. The structures that did settle put it at 0.72 eV or more, counted from the valence-band top into the gap. With the Fermi level at that value, interstitial Li (+) costs nothing. This is with chemical potentials, counted from the elements at 0 K, of −4.03 eV for Cs, −3.92 eV for Li, −2.07 eV for S and −1.10 eV for O, in equilibrium with O₂ gas at 1000 K and 1 bar, solid Li₂SO₄ from the Materials Project and solid Cs₂S₂O₇ (structure by analogy). The limit depends on how stable solid Cs₂S₂O₇ really is, for which only a predicted structure was used.", "In that growth, with the Fermi level at the valence-band top, the formation energies, in the order in which the donors would pin it, are −0.72 eV for interstitial Li (+), −1.26 eV for the SO₄ vacancy (2+), 0.52 eV for interstitial Cs (+), 1.72 eV for S on O (2+), 2.88 eV for S on O (+, spin 1/2), 3.46 eV for the SO₄ vacancy (+, spin 1/2) and 11.29 eV for O on S (+, spin 1/2). For interstitial S (6+), O on Cs (+), O on Li (+), Cs on O (+), Cs on O (3+), Li on O (+), a lower form of S on O (2+), S on O (4+) and S on Li (5+) there is only a rough estimate from PBEsol, by which each would pin the Fermi level later. Interstitial Li (+) has 4 O at 1.95 to 2.12 Å and 1 Li at 2.34 Å, and one O atom has moved 0.9 Å towards it.", "n-type limit: 1.95 eV, counted from the conduction-band bottom into the gap. With the Fermi level there, the Cs vacancy (−) costs nothing. This is in the growth that favours n-type doping most, with chemical potentials, counted from the elements at 0 K, of −1.61 eV for Cs, −1.72 eV for Li, −1.08 eV for S and −2.50 eV for O, in equilibrium with solid Cs₂SO₄ from the Materials Project, solid Li₂O from the Materials Project and solid Li₂S from the Materials Project.", "In that growth, with the Fermi level at the conduction-band bottom, the formation energies, in the order in which the acceptors would pin it, are −1.95 eV for the Cs vacancy (−), −1.84 eV for the Li vacancy (−), −1.58 eV for interstitial O (2−) and 2.75 eV for O on Cs (−). For the S vacancy (6−), interstitial O (−), O on Cs (3−), O on Cs (2−), O on Li (−), O on Li (3−), O on S (2−), O on S (4−), O on S (6−), O on S (8−), Cs on O (−), Cs on O (3−), Li on O (−), Li on O (3−), Li on S (5−), S on O (2−) and S on O (4−) there is only a rough estimate from PBEsol, by which each would pin the Fermi level later. Around the Cs vacancy (−), its 15 nearest O (at first 3.20 to 3.84 Å away) move about 0.05 Å outwards, its 3 nearest Li (at first 3.66 to 3.83 Å away) move about 0.1 Å inwards, and its 4 nearest S (at first 3.82 to 3.89 Å away) move about 0.05 Å outwards.", "HSE06 often falls short in a gap this wide. DD-RSH-CAM, a hybrid whose exact exchange follows the crystal's screening in r²SCAN, puts the band edges 10.2 eV apart, by our DFT code and without spin–orbit coupling. In oxides that is often 0.5 eV or more too wide. With its edges in place of HSE06's, the same defects would give an n-type limit of 2.84 eV. That can't be trusted across so large a difference, but the limits from HSE06 are probably too hopeful.", "O on Cs (3+), O on Li (3+), O on S (2+) and S on O (6+) are left out, since each doesn't hold that charge here, and takes electrons from the valence band or from distant atoms. Whether a defect holds a charge was tested only in PBEsol or r²SCAN, so a state that is left out might be held with the Fermi level between r²SCAN's band edge and HSE06's.", "Another form of this crystal is 1 meV per atom lower, so this one may be unstable to a distortion that this supercell can't hold."]}, "run_times": {"this_property": ["Our DFT code, r²SCAN single point (28 atoms, 24 k-points): 15 s on 4 vCPUs (AMD EPYC).", "Our DFT code, HSE06 single point (28 atoms, 18 k-points): 75 s on 16 vCPUs (AMD EPYC).", "Our DFT code, r²SCAN single point with band energies (28 atoms, 54 k-points, bands at 4 k-points): 20 s on 4 vCPUs (AMD EPYC).", "Our DFT code, r²SCAN DFPT Γ-point phonons, permittivity and Born charges with their ground state (28 atoms, 24 k-points, further k-points of its own for the field's response): 76 s on 16 vCPUs (AMD EPYC).", "pydefect, finite-size charge corrections, 128 runs: 1 to 4 s each on 4 vCPUs, summing to 5.1 min.", "Our DFT code, r²SCAN DFPT permittivity and Born charges with their ground state (28 atoms, 24 k-points, further k-points of its own for the field's response): 15 s on 16 vCPUs (AMD EPYC).", "Our DFT code, RPA@r²SCAN dielectric matrix at one q-point with its ground state (28 atoms, 2 k-points, 1,886 empty bands, 150 eV screening cutoff): 83 s on 16 vCPUs (AMD EPYC).", "Our DFT code, DD-RSH-CAM single point (28 atoms, 18 k-points): 90 s on 16 vCPUs (AMD EPYC).", "Its runs, timed or not, include those on the perfect crystal, and any on an element, but not those behind its hull of competing phases."]}}